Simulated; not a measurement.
{"formula": "Sr3Cu2Sc2O5S2", "space_group": "I4/mmm", "property": "an insulator's quasiparticle gap, as photoemission measures it", "method": {"name": "G₀W₀, starting from the crystal as relaxed in r²SCAN", "program": "dft", "settings": {"start": "r²SCAN"}, "as_run": ["G₀W₀ from r²SCAN, by the DFT code, on the structure that r²SCAN relaxed in the DFT code, with the screening's full dependence on frequency and without spin–orbit coupling or phonons."], "by_quantity": ["band gap, least direct gap: G₀W₀ from r²SCAN"], "in_general": "One step of many-body perturbation theory corrects a starting functional's band edges for screened exchange and correlation. Excitons, phonons and spin–orbit coupling, which usually lower absorption edges, are left out. Started from r²SCAN it averaged 0.1 eV above 24 simple solids' measured gaps, and started from HSE06 0.3, scattering by 0.2. Those tests extrapolated the basis, where this calculation takes the DFT code's correction for it, and their errors needn't hold where compact d or f levels form a band edge. The DFT code calculates the quasiparticle levels. Our own scripts extrapolate them in k-points, apply the DFT code's correction for the incomplete basis, interpolate the corrections onto the crystal's denser bands, and for heavy atoms may estimate spin–orbit coupling from its effect in r²SCAN."}, "notes": ["G₀W₀ from r²SCAN, by the DFT code, on the structure that r²SCAN relaxed in the DFT code, with the screening's full dependence on frequency and without spin–orbit coupling or phonons."], "caution": "Some of these results are doubtful; see the notes after them.", "structure": {"cell": {"a": 4.068, "c": 25.936}, "sites": [["Sr", "2a", 0, 0, 0], ["Sr", "4e", 0, 0, 0.1445], ["Cu", "4d", 0, 0.5, 0.25], ["Sc", "4e", 0, 0, 0.4237], ["O", "2b", 0, 0, 0.5], ["O", "8g", 0, 0.5, 0.0864], ["S", "4e", 0, 0, 0.3009]], "relaxed_in": "r²SCAN", "starting_structure": "a measured one from the Crystallography Open Database"}, "values": {"band_gap_by_G₀W₀_from_r²SCAN_in_eV": 3.33, "least_direct_gap_by_G₀W₀_from_r²SCAN_in_eV": 3.33, "excess_of_the_least_direct_gap_over_the_band_gap_by_G₀W₀_from_r²SCAN_in_eV": 0}, "notes_on_the_results": {"notes": ["Band gap by G₀W₀: 3.33 eV, direct, at Γ. Other k-points, in another valley or along a flat band, lie so near an edge in energy that whether the gap is direct is too close to tell. Taken at face value, the valence band is 0.05 eV lower at a point near k = (0.12, 0, 1) than at Γ. Here k is in the reciprocal axes of the conventional cell.", "In r²SCAN, G₀W₀'s two edge states lie 2.26 eV apart. With bare exact exchange in place of r²SCAN's exchange and correlation they would lie 11.8 eV apart, so screening takes back 8.5 eV. The quasiparticles' weights Z are 0.74 at the top and 0.81 at the bottom.", "Convergence: 49 k-points, with the screening and the empty bands cut off at 100 eV, give an unconverged 2.82 eV between the final edge states. Extrapolating the mesh, from 25 and 49 points, changes that by −0.01 eV. The DFT code's own correction for the incomplete basis, taken from two further runs on that finer mesh, one without it and one with it and with the program's own choice of bands and screening cutoff, changes those states' separation by +0.51 eV. An edge lies between the mesh's points, where the correction is interpolated. The numerical error is about ±0.25 eV, mostly from the basis. That error's share from the basis isn't measured for this crystal, but is taken as 40% of the correction, and at least 0.25 eV.", "The compact d levels of Cu converge very slowly with the basis in GW, so where they form a band edge, the gap rests on the DFT code's correction for that basis, and may be off by a few tenths of an eV. Spin–orbit coupling narrows r²SCAN's gap by 0.02 eV."], "on_the_method": {"caveats": ["The compact d levels of Cu converge very slowly with the basis in GW, so where they form a band edge, the gap rests on the DFT code's correction for that basis, and may be off by a few tenths of an eV.", "An edge lies between the mesh's points, where the correction is interpolated. The numerical error is about ±0.25 eV, mostly from the basis. That error's share from the basis isn't measured for this crystal, but is taken as 40% of the correction, and at least 0.25 eV."], "uncertainty_of_the_calculation": {"band gap": "0.25 eV"}}}, "run_times": {"this_calculation": ["G₀W₀@r²SCAN quasiparticle energies with their ground state (14 atoms, 25 k-points, 553 bands, 100 eV screening cutoff): 18 s on 4 vCPUs (AMD EPYC).", "G₀W₀@r²SCAN quasiparticle energies with their ground state (14 atoms, 49 k-points, 553 bands, 100 eV screening cutoff): 35 s on 16 vCPUs (Intel Xeon).", "G₀W₀@r²SCAN quasiparticle energies without the basis correction, with their ground state (14 atoms, 49 k-points, 553 bands, 100 eV screening cutoff): 2.0 min on 4 vCPUs (Intel Xeon).", "G₀W₀@r²SCAN quasiparticle energies with the basis correction, with their ground state (14 atoms, 49 k-points, 372 bands, 100 eV screening cutoff): 1.7 min on 4 vCPUs (Intel Xeon).", "r²SCAN single point with band energies (14 atoms, 49 k-points, bands at 14 k-points): 10 s on 4 vCPUs (Intel Xeon).", "r²SCAN+SOC single point with band energies (14 atoms, 49 k-points, with a search for the band edges over many further k-points): 30 s on 16 vCPUs (Intel Xeon).", "Together these used 34 vCPU-minutes."]}}